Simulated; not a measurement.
{"material": "amorphous Zn₇₈Si₂₂ oxide", "nominal_atomic_percent": {"O": 54.95, "Si": 9.91, "Zn": 35.14}, "how_its_cells_were_made": "The learned potential PET-MAD-S 1.6 cooled 6 melts of about 101 atoms (starting temperature 3600 to 3700 K) at 79 to 82 K/ps, with its pressure corrected to DFT's, to 45% of their starting temperature, and then to 300 K in a few ps. VASP, in r²SCAN+rVV10 without spin, then relaxed each glass's atoms and volume at 0 K. Springs kept the hot anions from pairing. So fast a quench leaves more disorder than a real glass has, and the composition may really crystallise or unmix.", "cells": 6, "density": {"method": "The volume that VASP's r²SCAN+rVV10 gave after the learned potential's quench.", "known_error": "It was 4% from the measured density (root mean square) in 45 oxide glasses and dense films.", "g_per_cm3": 4.71}, "thermal_conductivity": {"method": "Calculated by the harmonic theory of Allen and Feldman, in r²SCAN+rVV10 without spin, by our plane-wave PAW DFT code. That relaxed each cell's atoms again at its volume, to 0.003 eV/Å, and found its force constants by perturbation theory, at 500 eV and Γ. They were interpolated to 4×4×4 wavevectors, with the long-ranged forces of the Born charges. A mode's diffusivity sums its couplings to the others by the heat flux, and we gave that sum's delta function a Gaussian's standard deviation of 1 to 1.1 meV, which is four spacings of the lower half of the modes. The modes have Bose–Einstein statistics, and the structure is frozen at every temperature. Anharmonicity, the long free paths of sound waves, any electrons' heat and a film's interfaces are left out.", "known_error": "It usually reads low, and it failed its check on films. For about 55 bulk oxide glasses at room temperature, it gave a median 0.8 of the measured value, and 0.65 to 1.1 for eight in ten. About a quarter of those were measured as diffusivities, which we multiplied by our own heat capacities. For 19 oxide and nitride films the median was 0.8 too, but that range was 0.5 to 1.6, and it predicted the changes between one laboratory's films no better than assuming none. In–Zn and In–Ga–Zn oxides read 0.45 to 0.75, and no oxide of Hf or Zr could be checked. Other temperatures are nearly unchecked, and the cold values can be much lower still, as Si₃N₄'s was at 100 K.", "numerical_tests": "In tests on three to fourteen oxide cells each, other k-points, a higher cutoff or HSE06 moved the value at 300 K by under 2%. Twice the atoms moved Al₂O₃'s by 2%, and SiO₂'s by −1 ± 8%. VASP's force constants, with our own sum, agreed within 3% in two cells.", "cautions": ["Some of these results are doubtful; see the notes after them."], "at_300_k_w_per_m_k": 0.687, "its_standard_error_over_the_cells": 0.01, "by_cell_at_300_k_w_per_m_k": {"1": 0.683, "2": 0.658, "3": 0.726, "4": 0.656, "5": 0.689, "6": 0.709}, "thermal_diffusivity_at_300_k_mm2_per_s": 0.272, "by_temperature_w_per_m_k": {"100 K": 0.428, "150 K": 0.538, "200 K": 0.607, "250 K": 0.654, "300 K": 0.687, "400 K": 0.729, "500 K": 0.753, "600 K": 0.768}, "notes_on_the_results": {"cautions": ["In cell 1, some interpolated modes away from Γ are imaginary, and are left out."]}}, "minimum_thermal_conductivity": {"method": "Cahill and Pohl's formula, for comparison, with the speeds of sound from Voigt's averages of VASP's r²SCAN+rVV10 elastic constants. For those a learned potential proposed how the ions follow a strain.", "known_error": "For about 75 oxides and nitrides, the value at 300 K was a median 1.0 times the measured one, and 0.7 to 1.6 for eight in ten. Such cells' Young's moduli average about a fifth under the measured ones, so the speeds are probably a tenth low.", "longitudinal_and_transverse_speeds_km_per_s": [5.24, 2.61], "at_300_k_w_per_m_k": 0.97, "at_high_temperature_w_per_m_k": 1.1}, "thermodynamics": {"method": "Our harmonic sums over the same r²SCAN+rVV10 modes of our DFT code, at constant volume.", "known_error": "They weren't checked against measurements. They leave out anharmonicity, expansion, the glass transition and the configurational entropy.", "heat_capacity_j_per_g_k": {"100 K": 0.248, "150 K": 0.351, "200 K": 0.43, "250 K": 0.49, "300 K": 0.535, "400 K": 0.597, "500 K": 0.634, "600 K": 0.657}, "vibrational_entropy_at_300_k_j_per_k_and_mole_of_atoms": 21.0, "zero_point_energy_mev_per_atom": 71.1}, "vibrations": {"method": "Our sums over the same harmonic r²SCAN+rVV10 modes and Allen–Feldman diffusivities of our DFT code, with the cells pooled. A participation ratio is 1 where all atoms share a mode's energy equally.", "known_error": "They weren't checked against measurements. In four cells of various glasses, VASP's wavenumbers agreed within about 5 cm⁻¹ (root mean square). So small a cell describes the lowest band poorly, and overstates a localised mode's participation ratio.", "columns": ["per cent of the modes", "their mean diffusivity in mm²/s", "per cent of the conductivity at 300 K", "their mean participation ratio at Γ", "per cent of the infrared intensity at Γ, by the Born charges of every cell"], "by_wavenumber_per_cm": {"0 to 100": [11.6, 0.493, 28.0, 0.28, 1.3], "100 to 200": [22.1, 0.358, 37.7, 0.35, 4.9], "200 to 300": [13.6, 0.233, 14.1, 0.37, 8.7], "300 to 400": [11.1, 0.151, 6.6, 0.27, 11.1], "400 to 500": [11.3, 0.15, 5.7, 0.23, 15.4], "500 to 600": [11.9, 0.16, 5.5, 0.22, 13.9], "600 to 700": [5.4, 0.075, 1.0, 0.09, 4.4], "700 to 800": [1.1, 0.014, 0.0, 0.05, 1.5], "800 to 900": [4.1, 0.052, 0.3, 0.07, 12.8], "900 to 1000": [5.9, 0.137, 0.9, 0.11, 19.2], "1000 to 1100": [1.8, 0.126, 0.2, 0.06, 6.2], "1100 to 1200": [0.1, 0.081, 0.0, 0.03, 0.7]}}, "dielectric_response": {"method": "Perturbation theory in r²SCAN+rVV10 by our DFT code, on a shifted 2×2×2 mesh, with the ions' part from the harmonic modes at Γ. One soft mode can dominate that part in a cell, so these are medians over every cell.", "known_error": "These weren't themselves checked against measurements. In 356 oxide cells both constants were a median 2% above those of a method in VASP, whose static constant erred by about 25% against measured oxides. That one was 1.6 to 1.8 times too high for five of nine films with much La or Zr, and only 0.4 to 0.6 of the four highest measured constants, those of Nb₂O₅, SrTa₂O₆, LaLuO₃ and a bismuth borate.", "electronic_dielectric_constant": 3.45, "static_dielectric_constant": 11.5, "mean_born_charges_e": {"O": -1.89, "Si": 3.15, "Zn": 2.07}}, "run_times": ["r²SCAN+rVV10 relaxation, perturbation theory with a field and Allen–Feldman sums in our DFT code, 6 runs (100 to 102 atoms): 555 to 671 s each on 16 vCPUs (AMD EPYC)."]}